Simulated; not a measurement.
{"formula": "Ba7AgSb2O2", "space_group": "I4/mmm", "property": "magnetic ground state among collinear orders", "method": {"name": "r²SCAN+rVV10", "program": "dft", "known_error": "On metals with no moment on V to Ni or in an f shell in our tests, it told rightly whether a magnet has a net moment or is an antiferromagnet in 4 of 7, gave moments to 7 of 18 that have no magnetic order, and made weak magnets' moments several times too large. Its competing phases and elements may have used any of our builds. Put on one zero, their energies agreed within 0.13 meV per atom in nine of ten, but about one magnetic run in fifty ended in another state."}, "notes": ["The moments are spins alone, and a site's is that within a sphere whose radius is about 0.4 of its atom's shortest bond.", "A label such as Ba3 counts that element's sites, in the structure's order.", "The values with spin–orbit coupling rest on a further run, with no atom moved and the spins started along c. All the others leave it out.", "r²SCAN+rVV10 can give a metal moments that are too large, or that the real one lacks, and can choose the wrong order."], "caution": "Some of these results are doubtful; see the notes after them.", "values": {"magnetic_order": "antiferromagnetic", "kind_of_order_is_decided_in_this_method": true, "net_moment_μB_per_formula_unit": 0.0, "site_moments_μB": {"Ba3": [0.04, -0.04, 0.0], "Ag": [0.32, -0.32]}, "with_spin_orbit": {"sizes_of_spin_moments_μB": {"Ag": 0.33}}, "without_it_on_the_same_k_points": {"sizes_of_spin_moments_μB": {"Ag": 0.33}}, "list_of_orders": [{"order": "the ground state's order (spins opposed in half of the Ag–Ag pairs at 5.30 Å)", "energy_meV_per_magnetic_atom": -37}, {"order": "spins opposed in all of the Ag–Ag pairs at 5.30 Å", "energy_meV_per_magnetic_atom": -18.0}, {"order": "parallel spins (0.1 μB on Ag)", "energy_meV_per_magnetic_atom": 0}, {"order": "no moments", "energy_meV_per_magnetic_atom": 88}]}, "structure": {"cell": {"a": 5.314, "c": 29.041}, "sites": [["Ba", "2a", 0, 0, 0], ["Ba", "4e", 0, 0, 0.2007], ["Ba", "8g", 0, 0.5, 0.096], ["Ag", "2b", 0, 0, 0.5], ["Sb", "4e", 0, 0, 0.3209], ["O", "4e", 0, 0, 0.096]], "relaxed_in": "r²SCAN+rVV10", "starting_structure": "a calculated one from the Alexandria database"}, "ground_state": {"method": "r²SCAN+rVV10", "program": "dft", "energy_above_hull_meV_per_atom": 41}, "notes_on_the_results": {"notes": ["By their coarse meshes of k-points, the list's energies can be several meV off.", "Spins are opposed in half of the Ag–Ag pairs at 5.31 Å and in all at 7.52 Å. The spins form alternating (101) layers, 5.2 Å apart.", "This is the lowest state found from five collinear starts. The list's distances and energies, per Ag, are from rougher runs with fewer k-points, on the structure relaxed from parallel spins. With the two compared states relaxed and with the full k-points, this state lies 47 meV per Ag below parallel spins.", "In its magnetic order, a distortion strains the crystal by up to 0.4% and shifts atoms by up to 0.03 Å, which is averaged out in the structure that is given.", "The ground state's bands, in r²SCAN+rVV10, touch or overlap only slightly, and that functional can close a real gap."]}}